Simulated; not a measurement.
{"formula": "Zr3Ti3Ge2Si", "space_group": "P-62m", "property": "plasma frequency and Fermi velocity", "method": {"name": "r²SCAN", "program": "The DFT code and BoltzTraP2 26.3.1", "known_error": "In our tests on 28 metals, its plasma frequencies missed the measured ones by 13% in the median and were mostly too high, most of all in the magnets Fe and FeSn, at 1.7 and 2.6 times the measured."}, "notes": ["BoltzTraP2 interpolated the bands from 140 irreducible k-points. The sums over the Fermi surface are at 300 K, without spin–orbit coupling. The plasma frequency is Drude's, unscreened. All electrons are taken to have one mean free path λ, which isn't calculated. Correlations that make electrons heavier are left out."], "values": {"plasma_frequency_eV": 2.43, "rms_fermi_velocity_1e5_m_per_s": 2.68, "resistivity_times_mean_free_path_1e-16_ohm_m2": 23.9, "lowest_plasma_frequency_eV": 1.83, "highest_plasma_frequency_eV": 3.32, "resistivity_times_mean_free_path_along_best_axis_1e-16_ohm_m2": 12.6, "resistivity_times_mean_free_path_along_worst_axis_1e-16_ohm_m2": 43.5}, "structure": {"cell": {"a": 7.048, "c": 3.754}, "sites": [["Zr", "3f", 0.4037, 0, 0], ["Ti", "3g", 0.7579, 0, 0.5], ["Ge", "2d", "1/3", "2/3", 0.5], ["Si", "1a", 0, 0, 0]], "relaxed_in": "r²SCAN", "starting_structure": "a calculated one from the Open Quantum Materials Database"}, "ground_state": {"method": "r²SCAN", "program": "dft", "energy_above_hull_meV_per_atom": 0, "magnetic_order": "none"}, "notes_on_the_results": {"notes": ["The plasma frequency is 1.83 eV in the ab plane and 3.32 along c, with a root mean square of 2.43. On their own k-mesh, these sums have 0.56 states per eV and atom at the Fermi level.", "The resistivity times λ is 43.5 × 10⁻¹⁶ Ω m² in the ab plane and 12.6 along c, with a harmonic mean of 23.9."]}, "run_times": {"this_property": ["r²SCAN single point with band energies (9 atoms, 396 k-points, bands at 56 k-points): 18 s on 4 vCPUs (AMD EPYC).", "r²SCAN single point with band energies, 2 runs (9 atoms, 396 k-points): 11 s (bands at 140 k-points) and 20 s (bands at 320 k-points) on 16 vCPUs (AMD EPYC).", "BoltzTraP2, band interpolation and Boltzmann transport, 2 runs (9 atoms, 8 bands): 4 s (56 irreducible k-points) and 4 s (140 irreducible k-points) on 4 vCPUs (AMD EPYC).", "Together these used 10 vCPU-minutes."]}}